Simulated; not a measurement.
{"material": "amorphous SiO₂/largely crystalline HfO₂ with an oxide layer of 75% Tc and 25% Nb", "family": "dipole layers between amorphous silica and largely crystalline hafnia", "design": {"dopant": "Nb", "codopant": "Tc", "share": 75}, "added_cations_1e14_per_cm2": {"Nb": 1.81, "Tc": 5.44}, "method": "Learned potentials made this structure. NEP89 quenched the two films, and PET-MAD relaxed them, and then, with every mass set to 25 u, melted the middle of the stack at 5000 K, held it at 3200 K for 4.5 ps, cooled it to 1400 K in 9 ps and then to 100 K, and relaxed it. r²SCAN at 500 eV (PAW, Γ point, dipole correction) then relaxed it for up to 12 steps, towards 0.12 eV/Å. Atoms tagged 0 stayed where the potentials put them, and those tagged 2 moved as one body. The undoped stacks' and crystalline oxides' values were calculated beforehand in the DFT code, with the same PAW files. A threshold shift is the vacuum step of a blank, which is the same stack with a layer of HfO₂, less this stack's. In trials with Tc alone, no chain of bonds joined the silica to the hafnia in 8 of 11 cells. The shift of such a cell is that of two separate faces with the oxide between them, and not of a bonded gate stack.", "check_against_measurements": "This method missed its check: for six elements, differences between mean shifts were 0.32 V off, where 0.25 was allowed and predicting no change gives 0.44. That supports a large change's direction, and not its size. The other quantities are unchecked. No measured shift was compared for Nb. No measured shift was compared for Tc.", "limits": "There is no silicon channel, gate metal or fixed charge, and the layer was put at the interface by hand. The potentials have no explicit long-range electrostatics. PET-MAD's energies favour large dipoles more than r²SCAN's do, so it probably exaggerates differences between layers. The slab's free faces can set its gap. The melt's height is fixed by an assumed volume for each oxide, which the added thickness mostly repeats.", "note": "This is one small glass. Its step scatters from glass to glass by 0.6 to 1.2 V, depending on the layer, so only the mean of many is a prediction. A state's shares are as the DFT code divides it among the atoms, and another division would give other shares.", "zero_of_the_shifts": "The blank only adds HfO₂ to HfO₂, which should shift nothing, yet its vacuum step lies 0.26 ± 0.05 V from that of the stack with no layer, for an unknown cause. So the zero of these shifts is unsure by about that much, and those from the blank were mostly more negative than the measured ones.", "r2SCAN": {"vacuum_step_hafnia_less_silica_eV": -1.997, "slab_gap_eV": 1.364, "highest_filled_state_shares": {"O": 0.96, "Si": 0.02, "Hf": 0.01, "Nb": 0.01, "Tc": 0.01}, "lowest_empty_state_shares": {"O": 0.46, "Si": 0.0, "Hf": 0.04, "Nb": 0.0, "Tc": 0.5}, "threshold_shift_V": 0.628, "largest_force_left_eV_per_angstrom": 0.216, "dopants": {"Nb": {"effective_coordination_number": 4.85, "oxygen_bond_angstrom": 1.934, "share_of_its_oxygens_on_Si": 0.33, "share_of_its_oxygens_on_Hf": 0.33}, "Tc": {"effective_coordination_number": 4.02, "oxygen_bond_angstrom": 1.737, "share_of_its_oxygens_on_Si": 0.12, "share_of_its_oxygens_on_Hf": 0.46}}, "Si_O_Si_bridges": 45, "oxygens_on_one_Si": 6, "O_O_bonds": 0}, "structure_from_the_learned_potentials": {"cell_angstrom": [10.5, 10.5, 32.0], "elements": "O O Si O O O O Si Si O O Si O O O Si O O Si Si Si O O Si O O O Si O O Si Si O O O O O Si Si O O O Si Si O O Si O O Si O O O O O O O O O Si O Si Si O O O O Si Si O O Si Hf O O O Hf Hf O O O Hf O Hf O Hf Hf O O Hf Hf O O O O Hf O O O O Hf Hf O Hf Hf O O O O O O O O O Hf Hf Hf Hf O O O O O Hf O O Hf O O O O Hf O O O Hf Hf O O O Hf O O O O O Nb O O O O O O O O O Nb Tc Tc O O O O O O Tc O Tc O O O Tc O O O O Tc O", "tags": "1000101110101100011011011111001100111011010100010001010111100101000010001122121211112122222221222112121221121122111212221221111111121222112212211111111111111111111111111111111111", "positions_angstrom": [[9.715, 1.116, 11.4], [0.514, 7.755, 8.181], [7.578, 5.099, 6.22], [5.448, 2.96, 7.574], [9.113, 3.663, 15.2], [6.96, 9.418, 6.002], [8.398, 6.402, 16.437], [9.663, 4.561, 10.758], [2.608, 0.568, 9.603], [1.35, 4.02, 5.635], [1.111, 9.589, 12.717], [0.034, 3.964, 6.62], [1.268, 1.446, 9.656], [3.617, 9.496, 13.418], [3.249, 5.728, 5.866], [6.077, 6.374, 8.473], [7.47, 6.648, 5.646], [9.923, 5.957, 9.964], [10.213, 1.663, 9.979], [3.808, 7.034, 6.63], [7.21, 3.217, 11.514], [10.024, 3.259, 9.86], [5.039, 7.69, 5.801], [8.844, 1.163, 12.767], [1.306, 6.557, 12.346], [7.63, 9.706, 10.559], [7.148, 2.063, 10.327], [4.993, 4.947, 10.862], [6.71, 7.757, 7.906], [0.316, 5.029, 7.811], [6.755, 0.501, 9.956], [2.647, 9.445, 12.122], [4.504, 6.445, 8.004], [2.979, 3.756, 7.707], [8.086, 4.464, 11.0], [2.898, 0.186, 11.135], [10.468, 4.42, 12.171], [4.164, 3.02, 8.531], [0.5, 5.487, 13.3], [9.964, 0.89, 13.913], [4.05, 3.232, 5.383], [1.947, 6.175, 9.692], [5.555, 2.891, 5.968], [0.559, 10.226, 14.087], [9.461, 0.794, 8.814], [3.743, 1.508, 8.939], [9.966, 0.881, 7.284], [5.615, 0.189, 11.152], [0.534, 10.145, 6.972], [2.902, 4.169, 6.115], [2.411, 9.718, 8.711], [5.931, 6.041, 10.06], [6.595, 4.036, 5.455], [5.81, 3.956, 11.86], [0.008, 2.388, 7.007], [7.75, 10.498, 12.986], [6.084, 8.603, 12.907], [3.717, 5.657, 11.569], [2.9, 8.138, 11.219], [0.559, 6.25, 8.822], [9.084, 4.483, 6.054], [6.72, 9.739, 11.975], [1.488, 8.949, 7.625], [4.396, 3.9, 9.813], [8.576, 0.774, 6.474], [6.12, 1.372, 5.792], [6.996, 5.216, 7.755], [7.029, 0.372, 6.728], [2.44, 6.592, 11.187], [2.605, 8.134, 6.739], [6.599, 0.377, 8.353], [6.583, 7.89, 6.282], [1.715, 1.768, 21.14], [0.961, 7.357, 21.595], [6.552, 5.575, 26.609], [1.633, 0.327, 24.803], [4.242, 7.202, 22.492], [2.744, 9.074, 25.085], [4.902, 6.426, 13.882], [9.41, 3.825, 24.605], [5.938, 7.918, 16.08], [6.76, 5.592, 20.952], [1.844, 0.324, 14.905], [9.337, 3.818, 22.525], [4.11, 2.077, 26.573], [9.6, 0.45, 22.433], [0.158, 0.324, 26.19], [4.163, 0.328, 24.609], [9.359, 2.077, 26.565], [2.747, 2.077, 25.094], [7.994, 5.574, 25.081], [9.357, 5.58, 26.561], [6.554, 9.07, 26.61], [8.688, 9.022, 22.772], [1.301, 2.075, 26.617], [5.409, 0.321, 26.194], [4.161, 3.824, 24.61], [5.437, 5.479, 22.6], [0.121, 2.335, 22.337], [6.88, 3.822, 24.802], [4.224, 0.385, 22.456], [5.408, 7.322, 26.188], [6.052, 1.157, 19.666], [5.408, 3.823, 26.195], [7.996, 2.074, 25.087], [8.244, 5.619, 22.952], [3.264, 6.622, 20.713], [1.631, 3.825, 24.804], [2.926, 5.621, 23.004], [5.986, 10.278, 21.87], [9.408, 7.324, 24.598], [6.88, 0.323, 24.8], [0.196, 5.206, 22.08], [8.397, 7.188, 20.847], [7.071, 7.422, 17.697], [0.156, 3.825, 26.193], [6.832, 2.104, 21.326], [2.744, 5.576, 25.087], [1.3, 5.577, 26.611], [9.412, 0.328, 24.602], [3.388, 9.046, 22.895], [4.158, 7.322, 24.603], [6.553, 2.071, 26.614], [4.964, 3.702, 16.493], [5.561, 3.786, 20.804], [2.871, 2.064, 22.949], [4.212, 3.846, 22.395], [5.851, 1.74, 17.067], [8.159, 2.066, 22.982], [5.406, 2.163, 22.72], [6.766, 4.433, 16.247], [0.155, 7.324, 26.185], [0.738, 2.207, 19.432], [1.627, 7.325, 24.793], [4.11, 9.073, 26.56], [7.994, 9.074, 25.079], [7.261, 9.064, 20.878], [8.308, 0.459, 20.935], [6.878, 7.324, 24.792], [1.302, 9.072, 26.61], [9.577, 7.139, 22.417], [9.36, 9.075, 26.555], [4.109, 5.577, 26.565], [9.069, 8.511, 17.631], [0.806, 0.05, 21.582], [7.35, 5.321, 13.804], [4.936, 8.15, 14.479], [3.234, 7.574, 15.227], [3.545, 2.066, 15.936], [3.945, 0.004, 18.059], [6.553, 6.052, 19.009], [4.461, 4.07, 14.658], [0.239, 1.819, 16.669], [0.732, 6.92, 16.85], [8.05, 3.813, 20.989], [10.441, 9.056, 15.065], [3.374, 5.633, 14.934], [8.235, 5.093, 15.202], [0.08, 8.452, 16.79], [1.733, 4.95, 14.262], [8.609, 1.617, 18.402], [7.973, 2.536, 12.787], [1.073, 5.639, 19.446], [9.826, 6.012, 14.242], [3.494, 0.97, 20.67], [4.843, 1.364, 18.435], [3.719, 5.258, 16.739], [10.056, 2.434, 18.084], [6.877, 8.899, 18.978], [4.91, 10.355, 15.302], [3.98, 2.871, 18.448], [3.601, 0.813, 14.74], [1.125, 9.467, 17.602], [5.901, 7.594, 21.42], [4.017, 1.656, 13.374], [2.432, 4.016, 21.117], [1.711, 5.774, 20.966], [9.719, 4.08, 17.919]]}, "structure_after_r2SCAN": {"cell_angstrom": [10.5, 10.5, 32.0], "elements": "O O Si O O O O Si Si O O Si O O O Si O O Si Si Si O O Si O O O Si O O Si Si O O O O O Si Si O O O Si Si O O Si O O Si O O O O O O O O O Si O Si Si O O O O Si Si O O Si Hf O O O Hf Hf O O O Hf O Hf O Hf Hf O O Hf Hf O O O O Hf O O O O Hf Hf O Hf Hf O O O O O O O O O Hf Hf Hf Hf O O O O O Hf O O Hf O O O O Hf O O O Hf Hf O O O Hf O O O O O Nb O O O O O O O O O Nb Tc Tc O O O O O O Tc O Tc O O O Tc O O O O Tc O", "tags": "1000101110101100011011011111001100111011010100010001010111100101000010001122121211112122222221222112121221121122111212221221111111121222112212211111111111111111111111111111111111", "positions_angstrom": [[9.792, 1.142, 11.408], [0.514, 7.755, 8.181], [7.578, 5.099, 6.22], [5.448, 2.96, 7.574], [9.292, 3.709, 15.256], [6.96, 9.418, 6.002], [8.752, 6.63, 16.137], [9.75, 4.531, 10.738], [2.632, 0.562, 9.593], [1.35, 4.02, 5.635], [1.28, 9.597, 12.662], [0.034, 3.964, 6.62], [1.29, 1.42, 9.671], [3.805, 9.523, 13.348], [3.249, 5.728, 5.866], [6.077, 6.374, 8.473], [7.47, 6.648, 5.646], [9.958, 5.952, 9.98], [10.24, 1.66, 9.961], [3.808, 7.034, 6.63], [7.293, 3.197, 11.534], [10.052, 3.25, 9.797], [5.039, 7.69, 5.801], [8.952, 1.15, 12.786], [1.403, 6.595, 12.246], [7.782, 9.735, 10.504], [7.25, 2.07, 10.322], [5.059, 4.923, 10.853], [6.71, 7.757, 7.906], [0.316, 5.029, 7.811], [6.86, 0.512, 9.937], [2.813, 9.452, 12.069], [4.504, 6.445, 8.004], [2.979, 3.756, 7.707], [8.194, 4.443, 11.069], [3.031, 0.207, 11.101], [10.668, 4.362, 12.074], [4.164, 3.02, 8.531], [0.725, 5.44, 13.172], [10.106, 0.886, 13.911], [4.05, 3.232, 5.383], [1.991, 6.194, 9.638], [5.555, 2.891, 5.968], [0.794, 10.309, 14.019], [9.461, 0.794, 8.814], [3.743, 1.508, 8.939], [9.966, 0.881, 7.284], [5.755, 0.171, 11.147], [0.534, 10.145, 6.972], [2.902, 4.169, 6.115], [2.411, 9.718, 8.711], [5.976, 6.028, 10.056], [6.595, 4.036, 5.455], [5.887, 3.938, 11.84], [0.008, 2.388, 7.007], [7.9, 10.447, 12.974], [6.266, 8.544, 12.795], [3.786, 5.656, 11.55], [3.058, 8.144, 11.164], [0.559, 6.25, 8.822], [9.084, 4.483, 6.054], [6.89, 9.722, 11.919], [1.488, 8.949, 7.625], [4.424, 3.887, 9.816], [8.576, 0.774, 6.474], [6.12, 1.372, 5.792], [6.996, 5.216, 7.755], [7.029, 0.372, 6.728], [2.547, 6.614, 11.105], [2.605, 8.134, 6.739], [6.599, 0.377, 8.353], [6.583, 7.89, 6.282], [2.73, 2.149, 20.76], [2.042, 7.712, 21.258], [7.636, 5.921, 26.254], [2.717, 0.673, 24.448], [5.314, 7.569, 22.162], [3.828, 9.42, 24.73], [5.187, 6.41, 13.816], [10.494, 4.171, 24.25], [6.257, 7.997, 15.968], [7.803, 5.901, 20.707], [2.082, 0.526, 14.716], [10.418, 4.157, 22.163], [5.193, 2.423, 26.218], [10.647, 0.791, 22.055], [1.241, 0.669, 25.835], [5.247, 0.673, 24.254], [10.442, 2.422, 26.209], [3.831, 2.422, 24.739], [9.078, 5.92, 24.726], [10.44, 5.925, 26.205], [7.637, 9.416, 26.254], [9.777, 9.371, 22.423], [2.384, 2.421, 26.262], [6.492, 0.667, 25.839], [5.244, 4.17, 24.255], [6.475, 5.811, 22.292], [1.207, 2.67, 22.038], [7.963, 4.168, 24.447], [5.292, 0.732, 22.121], [6.491, 7.668, 25.832], [7.022, 1.52, 19.296], [6.492, 4.169, 25.84], [9.079, 2.42, 24.732], [9.307, 5.96, 22.596], [4.373, 6.999, 20.343], [2.714, 4.171, 24.449], [3.978, 5.984, 22.632], [7.043, 10.656, 21.502], [10.491, 7.669, 24.243], [7.964, 0.669, 24.445], [1.248, 5.558, 21.7], [9.456, 7.545, 20.493], [7.614, 7.688, 17.467], [1.239, 4.17, 25.838], [7.87, 2.424, 20.97], [3.828, 5.922, 24.732], [2.383, 5.923, 26.256], [10.495, 0.674, 24.247], [4.437, 9.396, 22.55], [5.242, 7.668, 24.248], [7.636, 2.417, 26.258], [5.299, 3.763, 16.301], [6.584, 4.106, 20.496], [3.926, 2.405, 22.58], [5.251, 4.172, 22.051], [6.358, 1.886, 16.764], [9.227, 2.398, 22.616], [6.466, 2.494, 22.392], [7.015, 4.719, 16.177], [1.239, 7.67, 25.83], [1.619, 2.752, 19.18], [2.71, 7.671, 24.438], [5.194, 9.418, 26.205], [9.078, 9.419, 24.724], [8.297, 9.402, 20.502], [9.358, 0.79, 20.555], [7.962, 7.67, 24.437], [2.385, 9.417, 26.254], [10.634, 7.475, 22.047], [10.443, 9.421, 26.2], [5.192, 5.923, 26.21], [9.779, 8.386, 17.642], [1.83, 0.424, 21.129], [7.616, 5.254, 13.662], [5.196, 8.152, 14.409], [3.474, 7.555, 15.081], [3.912, 2.014, 15.843], [4.865, 0.013, 18.076], [7.314, 6.382, 18.857], [4.737, 4.058, 14.489], [1.209, 2.731, 16.392], [1.168, 6.711, 16.425], [9.094, 4.137, 20.658], [10.802, 9.113, 15.052], [3.624, 5.614, 14.763], [8.494, 5.178, 15.076], [0.682, 8.289, 16.631], [1.984, 4.915, 14.083], [9.559, 2.138, 18.04], [8.03, 2.493, 12.819], [2.162, 6.013, 19.121], [10.063, 5.973, 14.118], [4.551, 1.323, 20.327], [5.597, 1.501, 18.292], [3.962, 5.237, 16.562], [10.942, 3.1, 17.847], [7.625, 9.246, 18.694], [5.186, 10.297, 15.187], [4.59, 2.946, 18.271], [3.911, 0.81, 14.607], [1.909, 9.118, 17.402], [7.016, 7.959, 21.233], [4.398, 1.663, 13.274], [3.476, 4.382, 20.766], [2.832, 6.165, 20.628], [10.488, 4.727, 17.899]]}, "run_times": ["melt and quench of 2 cells with the learned potential PET-MAD, 64 runs (178 atoms): 2,289 to 5,426 s each on 4 vCPUs (AMD EPYC, Intel Xeon).", "r²SCAN relaxation, 127 runs (178 atoms): 216 to 880 s each on 16 vCPUs (AMD EPYC, Intel Xeon).", "HSE06 single point, 4 runs (178 atoms): 954 to 1,669 s each on 16 vCPUs (AMD EPYC, Intel Xeon)."]}